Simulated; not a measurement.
{"step": "Rh(acac)(cod)* → Rh(acac)* + cod*", "covered_by": "O*, 8 in the cell, or 5.1 a nm²", "abbreviations": {"acac": "acetylacetonate, C5H7O2", "cod": "1,5-cyclooctadiene, C8H12"}, "face": "Rh(111)", "about": "Part of a network of reactions for the thermal atomic layer deposition of Rh on itself. The slab was cut from the crystal at rev-vdW-DF2's lattice (a = 3.811 Å), and is 6.6 Å thick, with its lowest 50% of atoms held. In rev-vdW-DF2's tests of this slab with Cl, CO and an adatom, a finer k-mesh than the energies' moved an energy of adsorption by up to 0.01 eV (0.6%), a wider cell (where the site was the same) by 0.04 eV (2.1%), and more held layers by 0.06 eV (3.0%), where the percentages are of those energies' mean size. The clean slab has no moment in rev-vdW-DF2, but r²SCAN+rVV10 has a magnetic state that is 3 meV an atom lower, which isn't used.", "method": "Plane-wave PAW DFT in our DFT code. rev-vdW-DF2 made the structures and vibrations, from starts that learned potentials proposed, and r²SCAN+rVV10, optB88-vdW and RPBE are single points on those structures. optB88-vdW is close kin to rev-vdW-DF2, so their agreement shows little. RPBE has no dispersion, so it binds large fragments too weakly, to the slab and to each other. A star marks what is adsorbed. Energies are electronic, with no zero-point energy unless they say so. PET-MAD ran with D3 dispersion. The slab is Rh100, with its lowest 50 atoms held, in a cell of 1.57 nm² by 27.5 Å, with a dipole correction. Its k-mesh is 2×2 shifted for structures and 3×3 for energies, which are extrapolated from a Gaussian smearing of 0.2 eV. Each energy had a search for lower electronic states. rev-vdW-DF2's also tested for a magnet, and the other methods have spin only where it found one. In a bond or a structure the slab's atoms are marked (s) and the layer's (l), and z is from the slab's highest atom under the layer alone. Atoms count as bonded within 1.22 times the sum of their covalent radii plus 0.1 Å, and hollows of different stacking aren't told apart. Wavenumbers are with the slab held still, so by the reduced mass the stretch of a bond to one of its atoms is too low, by up to about half where that atom is much the lighter. The layer is held still too, so the stretch of a heavy atom's bond to one of its light atoms can be several times too low. The layer's copies are spectators, and whatever the equation names is added to them. Every structure has that same count, which stay whole on the slab but are arranged anew, and its energy is taken against the layer alone, as its own search arranged it, which needn't be the lowest way. What is added can squeeze the spectators into the rest of a small cell, which can cost more than on a wide face at this coverage. Only a metal atom that is added, bare or in a complex, may bond to spectators, and not if one of its ligands is their like. Any other bond to one counts as another species, and so as another step. Whether such a layer would form, or last at a process's temperature, isn't tested here. Each reactant and product is at its lowest found, in a cell of its own with the whole layer. But Rh(acac)(cod)* was sought by landing the free molecule, so a lower form may lie behind a barrier. A path may pass through such a form, and the values still count from the given one.", "the_layer_alone_in_rev-vdW-DF2": {"copies_by_their_bonds": {"O to 3 Rh": 8}}, "search": "The learned potential PET-MAD began 64 scans, and refined the lowest. Another search began from a low pose of Rh(acac)(cod)* that DFT had relaxed. DFT tried only the lowest few paths, and a lower one may exist. Moves between sites, of the spectators too, are taken to be faster than the step.", "known_errors": ["Against 15 barriers of small molecules on Ru, Rh, Ir and NiAl, derived from measurements (three are those of functionals that match molecular beams, one of them RPBE), the mean absolute error was 0.41 eV (46% of the mean size) in rev-vdW-DF2, 0.50 (55%) in r²SCAN+rVV10, 0.35 (39%) in optB88-vdW and 0.16 (18%) in RPBE. On average rev-vdW-DF2 put the 7 from the gas 0.56 eV (77%) too low, the 5 splittings on the surface 0.29 eV (31%) too low and the 3 recombinations 0.28 eV (22%) too high. In rev-vdW-DF2, 29 differences between them of over 0.2 eV (0.87 on average) were 58% off, and 86% had the right sign. So rev-vdW-DF2 missed our pass mark (0.2 eV and 25%, with differences under 50% off and 85% right in sign). RPBE met it. Trends between faces are barely tested. No measured case had a halogen, a precursor or a large ligand, or was on Mo or a silicide.", "In all 26 whole reactions that were checked against tabulated enthalpies (of metal halides, carbonyls and RuO₄), all four methods put the way from the gaseous precursor to the film too far uphill, by a mean 1.6 to 1.9 eV a molecule (47% to 57% of the mean size). Their spread doesn't show this error, and how it's shared among the steps is unknown.", "That check is of clean faces. Among spectators only two values were checked, water's binding among O on Ru and CO's barrier to burning among O on Rh (with 0.44 of a layer, against the measured 0.5), and the mean absolute error was 0.18 eV (20% of the mean size) in rev-vdW-DF2, 0.33 (37%) in r²SCAN+rVV10, 0.18 (21%) in optB88-vdW and 0.27 (30%) in RPBE. These are too few for a pass.", "A lower arrangement may exist. A fragment that is no step's reactant has seldom had such a start.", "Of 161 random states and tops on covered faces, a search twice as long from another seed found one lower by over 0.1 eV for 29 (18%), by 1.12 eV at most, and only a higher one for 25. It found one for 1 of the 2 that had none.", "In 14 random cases with no spin in the narrower cells, VASP's r²SCAN+rVV10 gave the saddles' heights over their two ends within 0.008 eV of this program's on average (1.0% of their mean size), and 0.04 eV at worst."], "outcome": "On the lowest proposed path DFT couldn't converge this step's saddle, so the barrier is only an estimate, which may be too high or too low. The top is no stationary point: DFT relaxed it with its reacting coordinates held where PET-MAD's path was highest, and with springs on any other bond within the adsorbate that was about to part. Its distances from the slab were held too, as a first relaxation slid away from that point or was otherwise unsound. ", "in_rev-vdW-DF2": {"apart": {"Rh(acac)(cod)*": "Rh to 2 Rh; C to 1 Rh (×3); O to 1 Rh (×2)"}, "at_the_top": {"bonds_to_the_slab_Å": {"Rh1–Rh(s)": [2.41, 2.46, 2.65], "C6–Rh(s)": [2.21], "O7–Rh(s)": [2.08], "C8–Rh(s)": [2.15], "C26–Rh(s)": [2.2], "C28–Rh(s)": [2.19]}, "own_bonds_Å": {"C2–C6": 1.51, "C6–O7": 1.33, "C6–C8": 1.49, "C8–C10": 1.46, "C10–C11": 1.51, "Rh1–O15": 2.05, "C10–O15": 1.27, "C16–C18": 1.35, "C18–C20": 1.51, "C20–C23": 1.55, "Rh1–H25": 1.99, "C23–C26": 1.5, "C26–C28": 1.42, "C28–C30": 1.51, "C16–C33": 1.51, "C30–C33": 1.54}, "bader_charge_e": 0.0, "bader_charges_e": {"Rh1": 0.37, "C2": 0.02, "C6": 0.58, "O7": -0.98, "C8": -0.11, "C10": 0.79, "C11": 0.01, "O15": -1.09, "C16": -0.07, "C18": -0.04, "C20": 0.04, "C23": 0.02, "C26": -0.09, "C28": -0.08, "C30": 0.05, "C33": 0.02}, "work_function_eV": {"the_layer_alone": 6.08, "with_it": 4.76}, "wavenumbers_cm-1": "87i 43 70 74 83 94 99 100 121 142 147 153 176 181 185 195 206 221 230 260 272 282 305 323 329 363 384 439 455 471 533 539 571 595 615 654 699 719 784 820 822 850 858 875 911 943 948 959 962 970 979 985 991 1002 1004 1030 1101 1125 1131 1154 1157 1179 1213 1224 1231 1239 1281 1305 1321 1336 1336 1339 1345 1346 1347 1366 1381 1403 1406 1407 1413 1414 1437 1446 1452 1616 2678 2746 2893 2894 2931 2939 2955 2984 2985 2986 2994 3004 3013 3020 3028 3032 3036 3059 3064", "to_the_nearest_spectators_Å": ["H24–O(l) 2.15", "H31–O(l) 2.21", "H9–O(l) 2.29"]}}, "notes": ["The clean face's top is no saddle.", "The two faces' tops are bound in unlike ways, so their difference includes a change of path.", "In RPBE the reactant lies above the free molecule at this structure, so barriers and rates from that state mean little there."], "doubts": ["The barrier to getting through the layer from the gas has no estimate here, and may be what limits this step."], "notes_on_the_results": {"doubts": ["Another path has a saddle in rev-vdW-DF2, at +1.36 eV from this top."]}, "run_times": ["a search for a fragment's layers with the learned potential PET-MAD (133 atoms): 1,316 s on 16 vCPUs (AMD EPYC).", "anneals by molecular dynamics, and relaxations with a learned potential, and not DFT (108 atoms): 112 s on one shared H100.", "relaxations with a learned potential, and not DFT (108 atoms): 1 s on one shared H100.", "rev-vdW-DF2 relaxation of a slab in our DFT code, 4 runs (108 atoms): 73 to 109 s each on 16 vCPUs (AMD EPYC).", "rev-vdW-DF2 single point on a slab in our DFT code, with a search for lower electronic states, 4 runs (108 to 143 atoms): 65 to 1,689 s each on 16 vCPUs (AMD EPYC, Intel Xeon).", "a search for a fragment's poses with the learned potential PET-MAD (135 atoms): 2,110 s on 16 vCPUs (AMD EPYC).", "a search for a step's saddles with the learned potential PET-MAD, 3 runs (135 to 143 atoms): 3,826 to 7,950 s each on 16 vCPUs (AMD EPYC).", "a search for a fragment's poses among spectators with the learned potential PET-MAD (143 atoms): 2,056 s on 16 vCPUs (AMD EPYC).", "rev-vdW-DF2 search for a saddle and its ends in our DFT code, with the learned potential PET-MAD choosing the steps, 2 runs (143 atoms): 5,061 to 12,765 s each on 16 vCPUs (Intel Xeon).", "r²SCAN+rVV10 single point on a slab in our DFT code, with a search for lower electronic states, 2 runs (108 to 143 atoms): 341 to 597 s each on 16 vCPUs (AMD EPYC).", "optB88-vdW single point on a slab in our DFT code, with a search for lower electronic states, 2 runs (108 to 143 atoms): 108 to 191 s each on 16 vCPUs (AMD EPYC).", "RPBE single point on a slab in our DFT code, with a search for lower electronic states, 2 runs (108 to 143 atoms): 83 to 260 s each on 16 vCPUs (AMD EPYC, Intel Xeon).", "rev-vdW-DF2 relaxation of a held top in our DFT code, with the learned potential PET-MAD choosing the steps (143 atoms): 242 s on 16 vCPUs (Intel Xeon).", "rev-vdW-DF2 force constants of an adsorbate by finite differences in our DFT code, 6 runs (143 atoms): 1,448 to 2,531 s each on 16 vCPUs (AMD EPYC, Intel Xeon)."]}